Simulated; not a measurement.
{"material": "amorphous SiO₂/largely crystalline HfO₂ with an oxide layer of 75% W and 25% Yb", "family": "dipole layers between amorphous silica and largely crystalline hafnia", "design": {"dopant": "W", "codopant": "Yb", "share": 25}, "added_cations_1e14_per_cm2": {"W": 5.44, "Yb": 1.81}, "method": "Learned potentials made this structure. NEP89 quenched the two films, and PET-MAD relaxed them, and then, with every mass set to 25 u, melted the middle of the stack at 5000 K, held it at 3200 K for 4.5 ps, cooled it to 1400 K in 9 ps and then to 100 K, and relaxed it. r²SCAN in VASP at 420 eV (PAW, Γ point, dipole correction) then relaxed it for up to 12 steps, towards 0.12 eV/Å. Atoms tagged 0 stayed where the potentials put them, and those tagged 2 moved as one body. A threshold shift is the vacuum step of a blank, which is the same stack with a layer of HfO₂, less this stack's. The learned potential is poor for open 4f shells, so it melted Lu in place of Yb, and only the DFT relaxation tells the two apart. There Yb is trivalent, with its 4f electrons held in the core, so their levels are left out of the gap. Our DFT code has no PAW file of Eu, Gd or Yb with 4f in the core, so VASP calculated these cells. The undoped ones are our DFT code's.", "check_against_measurements": "This method missed its check: for six elements, differences between mean shifts were 0.32 V off, where 0.25 was allowed and predicting no change gives 0.44. That supports a large change's direction, and not its size. The other quantities are unchecked. No measured shift was compared for W. No measured shift was compared for Yb.", "limits": "There is no silicon channel, gate metal or fixed charge, and the layer was put at the interface by hand. The potentials have no explicit long-range electrostatics. PET-MAD's energies favour large dipoles more than r²SCAN's do, so it probably exaggerates differences between layers. The slab's free faces can set its gap. The melt's height is fixed by an assumed volume for each oxide, which the added thickness mostly repeats.", "note": "This is one small glass. Its step scatters from glass to glass by 0.6 to 1.2 V, depending on the layer, so only the mean of many is a prediction. A state's shares are of its weight inside VASP's PAW spheres, and another division would give other shares.", "zero_of_the_shifts": "The blank only adds HfO₂ to HfO₂, which should shift nothing, yet its vacuum step lies 0.26 ± 0.05 V from that of the stack with no layer, for an unknown cause. So the zero of these shifts is unsure by about that much, and those from the blank were mostly more negative than the measured ones. This layer's mean shift is negative from the blank and positive from the stack with no layer, so the calculation doesn't show which way it moves a threshold.", "threshold_shift_of_all_cells_V": {"mean": -0.183, "standard_error": 0.09, "cells": 126, "mean_from_the_stack_with_no_layer": 0.083}, "r2SCAN": {"vacuum_step_hafnia_less_silica_eV": -1.246, "slab_gap_eV": 2.93, "highest_filled_state_shares": {"O": 0.9, "Si": 0.0, "Hf": 0.09, "W": 0.0, "Yb": 0.01}, "lowest_empty_state_shares": {"O": 0.24, "Si": 0.01, "Hf": 0.05, "W": 0.69, "Yb": 0.0}, "threshold_shift_V": -0.545, "largest_force_left_eV_per_angstrom": 0.451, "dopants": {"W": {"effective_coordination_number": 4.35, "oxygen_bond_angstrom": 1.831, "share_of_its_oxygens_on_Si": 0.19, "share_of_its_oxygens_on_Hf": 0.46}, "Yb": {"effective_coordination_number": 5.48, "oxygen_bond_angstrom": 2.198, "share_of_its_oxygens_on_Si": 0.27, "share_of_its_oxygens_on_Hf": 0.36}}, "Si_O_Si_bridges": 45, "oxygens_on_one_Si": 7, "O_O_bonds": 0}, "structure_from_the_learned_potentials": {"cell_angstrom": [10.5, 10.5, 30.0], "elements": "O O Si O Si O Si O O O O Si O Si O O Si O O O O O O Si O O O O Si O O O Si Si Si O O Si O O Si O Si O O Si Si O O Si O Si Si O Si Si O O O O O O O O O O O Si O O Si Si Hf O O Hf O Hf Hf O O O O O O Hf O Hf O O O O O Hf Hf O Hf Hf O O Hf Hf O O Hf Hf Hf O O Hf O Hf O O O O O O Hf Hf O O O Hf O Hf O O O O O O O O O O O O Hf O O O Hf Hf O O O O W O W O O W O W O W O O O W O Yb O O O O O Yb O O O", "tags": "11100011000100101010111111001111011110100100110001010000101110011011010122222211221222221121222212211121121121211122221212121121112111112112112111111111111111111111111111111", "positions_angstrom": [[5.978, 1.88, 9.408], [3.106, 5.869, 9.795], [10.438, 5.653, 11.725], [10.055, 2.446, 8.827], [4.059, 4.326, 5.877], [10.076, 6.903, 7.668], [2.333, 7.015, 10.633], [5.816, 2.082, 11.996], [9.13, 8.247, 5.79], [6.52, 6.773, 7.631], [8.006, 0.011, 5.722], [4.459, 8.964, 10.26], [5.602, 4.932, 5.811], [1.937, 6.441, 5.569], [1.266, 7.649, 9.59], [5.473, 0.71, 6.459], [5.99, 7.854, 13.868], [7.048, 4.171, 7.863], [6.66, 7.656, 12.367], [9.766, 10.467, 7.575], [8.963, 0.308, 9.972], [5.412, 7.918, 9.54], [3.577, 9.711, 9.131], [2.928, 0.685, 9.237], [4.87, 4.131, 9.474], [9.163, 6.677, 11.831], [3.003, 5.303, 5.031], [2.064, 6.485, 7.194], [9.109, 0.198, 11.567], [0.041, 4.644, 12.945], [1.997, 3.607, 9.217], [4.47, 7.17, 14.015], [3.913, 1.186, 6.303], [8.056, 7.817, 11.506], [6.346, 3.479, 9.217], [5.364, 10.161, 10.93], [8.326, 1.508, 12.113], [9.46, 9.825, 6.085], [7.377, 3.634, 10.51], [7.665, 1.368, 7.916], [1.809, 9.397, 5.826], [7.899, 7.802, 9.866], [6.841, 5.403, 6.808], [6.835, 9.361, 7.835], [8.521, 9.28, 12.013], [0.467, 3.422, 9.8], [6.793, 7.977, 8.69], [0.389, 10.054, 5.301], [3.007, 0.001, 5.594], [5.227, 1.274, 10.72], [3.948, 2.685, 5.584], [3.359, 4.508, 8.962], [1.074, 7.456, 8.029], [0.328, 6.162, 5.264], [9.141, 1.09, 8.591], [9.542, 6.713, 6.142], [2.209, 1.673, 12.77], [3.537, 4.511, 7.357], [3.695, 1.583, 10.369], [0.472, 4.628, 17.415], [10.38, 4.882, 10.236], [3.166, 1.264, 7.749], [1.465, 8.93, 7.389], [0.528, 2.643, 11.212], [3.409, 8.112, 11.177], [2.218, 7.992, 5.064], [0.114, 0.22, 12.127], [7.312, 2.734, 11.888], [8.254, 5.712, 6.028], [1.524, 0.596, 10.037], [6.946, 0.243, 6.965], [1.263, 1.222, 11.567], [9.811, 8.792, 24.532], [2.807, 2.295, 22.963], [8.056, 4.699, 24.959], [8.059, 0.885, 23.444], [9.805, 2.297, 22.96], [4.558, 0.885, 23.447], [6.335, 2.422, 17.434], [6.462, 9.134, 19.262], [2.807, 7.543, 22.947], [1.059, 9.937, 24.964], [9.656, 4.292, 19.529], [8.062, 9.941, 24.965], [9.809, 5.016, 23.144], [6.309, 8.794, 24.536], [6.307, 10.27, 23.154], [1.06, 6.13, 23.427], [2.618, 1.306, 19.259], [8.145, 6.386, 21.132], [4.555, 9.94, 24.969], [2.83, 6.513, 19.347], [9.814, 7.543, 22.944], [2.809, 3.548, 24.545], [6.308, 3.552, 24.54], [8.056, 2.255, 24.916], [1.015, 0.049, 19.622], [9.807, 3.549, 24.542], [9.81, 10.27, 23.148], [7.814, 3.634, 20.999], [6.25, 7.938, 20.881], [7.836, 5.119, 19.604], [4.56, 2.253, 24.92], [4.544, 1.247, 21.318], [4.44, 5.203, 19.622], [1.059, 0.884, 23.442], [9.963, 7.806, 20.884], [8.198, 8.921, 21.056], [1.058, 7.494, 24.902], [9.724, 2.654, 20.856], [1.059, 4.693, 24.96], [1.125, 5.122, 19.51], [9.918, 9.2, 19.101], [1.064, 3.636, 20.955], [6.309, 5.016, 23.139], [8.061, 7.501, 24.898], [6.304, 2.296, 22.96], [2.81, 5.013, 23.146], [2.885, 2.55, 20.835], [8.059, 6.134, 23.425], [8.469, 2.774, 17.272], [4.56, 4.697, 24.961], [8.113, 6.451, 17.762], [2.808, 8.792, 24.535], [1.077, 1.155, 21.312], [8.102, 10.33, 19.583], [1.054, 2.25, 24.917], [4.563, 8.901, 21.128], [2.418, 7.504, 15.905], [4.627, 3.731, 20.997], [6.311, 7.546, 22.946], [1.142, 8.987, 20.97], [6.349, 0.996, 15.752], [7.994, 1.089, 21.297], [10.32, 6.82, 19.079], [5.16, 4.556, 13.722], [4.562, 7.5, 24.898], [6.794, 1.35, 19.077], [6.2, 2.34, 20.839], [2.808, 10.268, 23.151], [8.141, 9.114, 17.411], [4.512, 6.368, 21.309], [4.559, 6.132, 23.425], [2.932, 7.907, 20.831], [0.229, 2.707, 15.322], [3.55, 0.343, 15.551], [1.394, 6.455, 11.808], [4.663, 6.184, 16.8], [9.392, 7.804, 17.681], [10.282, 7.69, 16.251], [3.264, 0.208, 17.722], [6.096, 6.51, 19.351], [0.991, 6.356, 21.277], [9.776, 3.715, 16.432], [1.568, 0.297, 17.274], [6.708, 4.658, 14.435], [6.157, 3.929, 18.897], [3.535, 6.331, 15.389], [4.706, 9.435, 17.096], [2.886, 9.386, 18.988], [6.279, 8.496, 15.436], [5.207, 10.19, 15.346], [5.343, 9.561, 13.64], [6.215, 7.839, 17.553], [7.638, 3.72, 13.142], [6.316, 3.88, 16.014], [2.642, 4.849, 14.893], [8.818, 4.762, 15.408], [4.46, 1.662, 17.621], [1.466, 3.412, 13.736], [6.898, 6.445, 14.482], [9.809, 1.228, 19.407], [2.837, 3.994, 19.229]]}, "structure_after_r2SCAN": {"cell_angstrom": [10.5, 10.5, 30.0], "elements": "O O Si O Si O Si O O O O Si O Si O O Si O O O O O O Si O O O O Si O O O Si Si Si O O Si O O Si O Si O O Si Si O O Si O Si Si O Si Si O O O O O O O O O O O Si O O Si Si Hf O O Hf O Hf Hf O O O O O O Hf O Hf O O O O O Hf Hf O Hf Hf O O Hf Hf O O Hf Hf Hf O O Hf O Hf O O O O O O Hf Hf O O O Hf O Hf O O O O O O O O O O O O Hf O O O Hf Hf O O O O W O W O O W O W O W O O O W O Yb O O O O O Yb O O O", "tags": "11100011000100101010111111001111011110100100110001010000101110011011010122222211221222221121222212211121121121211122221212121121112111112112112111111111111111111111111111111", "positions_angstrom": [[5.949, 1.852, 9.396], [3.126, 5.856, 9.787], [10.476, 5.581, 11.748], [10.055, 2.446, 8.827], [4.059, 4.326, 5.877], [10.076, 6.903, 7.668], [2.336, 6.978, 10.638], [5.784, 2.076, 11.981], [9.13, 8.247, 5.79], [6.52, 6.773, 7.631], [8.006, 0.011, 5.722], [4.456, 8.946, 10.269], [5.602, 4.932, 5.811], [1.937, 6.441, 5.569], [1.266, 7.612, 9.596], [5.473, 0.71, 6.459], [6.042, 7.607, 13.811], [7.048, 4.171, 7.863], [6.734, 7.452, 12.332], [9.766, 10.467, 7.575], [8.944, 0.277, 9.946], [5.44, 7.911, 9.577], [3.619, 9.682, 9.094], [2.926, 0.634, 9.206], [4.881, 4.108, 9.476], [9.24, 6.64, 11.796], [3.003, 5.303, 5.031], [2.064, 6.485, 7.194], [9.074, 0.111, 11.534], [0.03, 4.551, 12.95], [2.017, 3.583, 9.207], [4.547, 6.888, 13.829], [3.913, 1.186, 6.303], [8.095, 7.722, 11.463], [6.35, 3.449, 9.205], [5.327, 10.154, 10.958], [8.286, 1.41, 12.088], [9.46, 9.825, 6.085], [7.385, 3.577, 10.501], [7.665, 1.368, 7.916], [1.809, 9.397, 5.826], [7.927, 7.751, 9.828], [6.841, 5.403, 6.808], [6.835, 9.361, 7.835], [8.463, 9.208, 11.978], [0.503, 3.377, 9.808], [6.793, 7.977, 8.69], [0.389, 10.054, 5.301], [3.007, 0.001, 5.594], [5.189, 1.26, 10.712], [3.948, 2.685, 5.584], [3.373, 4.494, 8.961], [1.074, 7.456, 8.029], [0.328, 6.162, 5.264], [9.141, 1.09, 8.591], [9.542, 6.713, 6.142], [2.263, 1.434, 12.713], [3.537, 4.511, 7.357], [3.658, 1.554, 10.346], [0.584, 4.163, 17.413], [10.399, 4.814, 10.263], [3.166, 1.264, 7.749], [1.465, 8.93, 7.389], [0.639, 2.562, 11.214], [3.39, 8.105, 11.169], [2.218, 7.992, 5.064], [0.082, 0.128, 12.069], [7.306, 2.662, 11.866], [8.254, 5.712, 6.028], [1.508, 0.492, 9.972], [6.946, 0.243, 6.965], [1.282, 1.066, 11.518], [9.875, 8.342, 24.474], [2.872, 1.844, 22.905], [8.121, 4.248, 24.901], [8.124, 0.434, 23.386], [9.87, 1.846, 22.902], [4.623, 0.434, 23.389], [6.412, 2.031, 17.417], [6.536, 8.695, 19.234], [2.872, 7.092, 22.889], [1.124, 9.486, 24.906], [9.702, 3.874, 19.509], [8.127, 9.49, 24.906], [9.874, 4.565, 23.086], [6.374, 8.343, 24.478], [6.372, 9.819, 23.096], [1.125, 5.68, 23.369], [2.653, 0.911, 19.237], [8.182, 5.94, 21.09], [4.62, 9.49, 24.911], [2.894, 6.074, 19.318], [9.879, 7.092, 22.886], [2.874, 3.098, 24.487], [6.373, 3.101, 24.482], [8.121, 1.804, 24.858], [1.074, -0.389, 19.59], [9.872, 3.098, 24.484], [9.875, 9.819, 23.09], [7.874, 3.185, 20.956], [6.327, 7.49, 20.831], [7.883, 4.67, 19.588], [4.625, 1.802, 24.862], [4.613, 0.814, 21.263], [4.499, 4.76, 19.62], [1.124, 0.433, 23.384], [10.038, 7.373, 20.848], [8.28, 8.471, 21.012], [1.123, 7.044, 24.844], [9.781, 2.222, 20.816], [1.124, 4.242, 24.902], [1.18, 4.683, 19.482], [9.978, 8.77, 19.079], [1.109, 3.189, 20.907], [6.374, 4.566, 23.081], [8.126, 7.05, 24.84], [6.369, 1.845, 22.902], [2.875, 4.562, 23.088], [2.946, 2.127, 20.813], [8.124, 5.683, 23.367], [8.56, 2.364, 17.217], [4.625, 4.247, 24.902], [8.161, 6.039, 17.762], [2.873, 8.341, 24.476], [1.149, 0.711, 21.281], [8.167, 9.891, 19.542], [1.119, 1.799, 24.859], [4.636, 8.438, 21.077], [2.506, 7.269, 15.707], [4.693, 3.282, 20.971], [6.375, 7.095, 22.888], [1.209, 8.537, 20.92], [6.385, 0.72, 15.691], [8.037, 0.637, 21.255], [10.396, 6.396, 19.046], [5.202, 4.307, 13.885], [4.627, 7.049, 24.84], [6.904, 0.933, 19.012], [6.263, 1.891, 20.792], [2.873, 9.817, 23.093], [8.224, 8.718, 17.363], [4.572, 5.923, 21.276], [4.624, 5.681, 23.367], [2.997, 7.474, 20.789], [0.234, 2.404, 15.133], [3.546, 0.036, 15.577], [1.437, 6.363, 11.816], [4.728, 5.907, 16.63], [9.456, 7.381, 17.646], [10.362, 7.22, 16.213], [3.298, -0.156, 17.704], [6.129, 6.076, 19.297], [1.045, 5.91, 21.236], [9.851, 3.335, 16.38], [1.565, -0.106, 17.298], [6.8, 4.436, 14.525], [6.211, 3.488, 18.904], [3.599, 6.054, 15.209], [4.803, 9.114, 17.07], [2.949, 8.98, 18.958], [6.291, 8.218, 15.392], [5.22, 9.909, 15.324], [5.382, 9.314, 13.603], [6.277, 7.457, 17.504], [7.686, 3.588, 13.146], [6.442, 3.592, 16.102], [2.626, 4.601, 14.737], [8.863, 4.488, 15.476], [4.548, 1.281, 17.634], [1.46, 3.209, 13.578], [6.981, 6.227, 14.467], [9.877, 0.79, 19.403], [2.897, 3.571, 19.234]]}, "run_times": ["melt and quench of 2 cells with the learned potential PET-MAD, 64 runs (173 atoms): 2,274 to 6,916 s each on 4 vCPUs (AMD EPYC, Intel Xeon).", "r²SCAN relaxation in VASP, 128 runs (173 atoms): 1,358 to 14,206 s each on 16 vCPUs (AMD EPYC, Intel Xeon).", "HSE06 single point in VASP, 4 runs (173 atoms): 2,264 to 3,886 s each on 16 vCPUs (AMD EPYC, Intel Xeon)."]}